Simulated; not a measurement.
{"step": "AlHCl* → AlH* + Cl*", "face": "RuAl(110)", "about": "Part of a network of reactions for the thermal atomic layer deposition of RuAl on itself. The slab was cut from the crystal at rev-vdW-DF2's lattice (a = 2.993 Å), and is 6.3 Å thick, with its lowest 50% of atoms held and Al and Ru outermost. In rev-vdW-DF2 its surface energy is 42% above that of the lowest face that was tried, (100), at chemical potentials midway between those of the film's equilibria with its two neighbouring solids. In rev-vdW-DF2's tests of this slab with Cl, CO and an adatom, a finer k-mesh than the energies' moved an energy of adsorption by up to 0.007 eV (0.4%), a wider cell (where the site was the same) by 0.01 eV (0.6%), and more held layers by 0.05 eV (2.7%), where the percentages are of those energies' mean size. The clean slab has no moment in rev-vdW-DF2, but r²SCAN+rVV10 has a magnetic state that is 1 meV an atom lower, which isn't used.", "method": "Plane-wave PAW DFT in our DFT code. rev-vdW-DF2 made the structures and vibrations, from starts that learned potentials proposed, and r²SCAN+rVV10, optB88-vdW and RPBE are single points on those structures. optB88-vdW is close kin to rev-vdW-DF2, so their agreement shows little, and RPBE has no dispersion, so it binds large fragments too weakly. A star marks what is adsorbed. Each fragment is alone in its cell on a clean face, where a film that grows is crowded and rough. Energies are electronic, with no zero-point energy unless they say so. The slab is Al32Ru32, with its lowest 32 atoms held, in a cell of 1.01 nm² by 22.5 Å, with a dipole correction. Its k-mesh is 2×2 shifted for structures and 3×3 for energies, which are extrapolated from a Gaussian smearing of 0.2 eV. Each energy had a search for lower electronic states. rev-vdW-DF2's also tested for a magnet, and the other methods have spin only where it found one. Wavenumbers are with the slab held still, so by the reduced mass the stretch of a bond to one of its atoms is too low, by up to about half where that atom is much the lighter. Reactants and products are each at their lowest found, and apart, from runs that aren't among those timed here. Atoms count as bonded within 1.22 times the sum of their covalent radii plus 0.1 Å, and hollows of different stacking aren't told apart.", "search": "The learned potential PET-MAD began 18 scans and 40 guesses with the bonds half made, and refined the lowest, which it also tried at 24 other places. Another learned potential climbed from 32 copies of the lowest tops. DFT tried 2 of the lowest paths, and a lower one may exist. Moves between sites and conformers are taken to be faster than the step. One calculator jumped between all these structures, which is the likely cause of any warning on its trajectory's energy.", "known_errors": ["Against 15 barriers of small molecules on Ru, Rh, Ir and NiAl, derived from measurements (three are those of functionals that match molecular beams, one of them RPBE), the mean absolute error was 0.41 eV (46% of the mean size) in rev-vdW-DF2, 0.50 (55%) in r²SCAN+rVV10, 0.35 (39%) in optB88-vdW and 0.16 (18%) in RPBE. On average rev-vdW-DF2 put the 7 from the gas 0.56 eV (77%) too low, the 5 splittings on the surface 0.29 eV (31%) too low and the 3 recombinations 0.28 eV (22%) too high. In rev-vdW-DF2, 29 differences between them of over 0.2 eV (0.87 on average) were 58% off, and 86% had the right sign. So rev-vdW-DF2 missed our pass mark (0.2 eV and 25%, with differences under 50% off and 85% right in sign). RPBE met it. Trends between faces are barely tested. No measured case had a halogen, a precursor or a large ligand, or was on Mo or a silicide.", "In all 26 whole reactions that were checked against tabulated enthalpies (of metal halides, carbonyls and RuO₄), all four methods put the way from the gaseous precursor to the film too far uphill, by a mean 1.6 to 1.9 eV a molecule (47% to 57% of the mean size). Their spread doesn't show this error, and how it's shared among the steps is unknown.", "A random 162 steps were searched again on PET-MAD alone, about three times as hard and from another seed. In rev-vdW-DF2 its top was over 0.1 eV lower (about 14% of a typical barrier) in 24, and that much higher in 11. Only 10 of the lower ones were converged saddles that lead to the products, and those were at most 0.5 eV lower.", "As a test of the program alone, VASP made r²SCAN+rVV10 single points on the same structures for 1099 steps of smaller fragments without spin. Its barriers differed from our DFT code's by a mean 0.004 eV (0.6% of their mean size), and by at most 0.03."], "outcome": "The top is a saddle that was converged on DFT's forces, with a negative curvature along its mode. DFT relaxations from its two sides gave the structures before and after it. Those could stop at 0.05 eV/Å, so either may be a shelf and no true minimum.", "top_above_the_reactants_eV": {"rev-vdW-DF2": 0.78, "r²SCAN+rVV10": 0.89, "optB88-vdW": 0.8, "RPBE": 1.09, "range": "0.31 eV, 35% of their mean size (0.11 eV without RPBE)"}, "reaction_energy_eV": {"rev-vdW-DF2": 0.63, "r²SCAN+rVV10": 0.7, "optB88-vdW": 0.69, "RPBE": 1.04, "range": "0.41 eV, 54% of their mean size (0.07 eV without RPBE)", "signs": "agree"}, "rates": {"about": "By transition-state theory, at kT/h over the highest in free energy of the top and the two sides, with no tunnelling, diffusion or count of equivalent paths. Where two fragments meet, a constant is per site, and is to be multiplied by both coverages. The adsorbate's atoms vibrate harmonically on a rigid slab, with imaginary modes and those under 50 cm⁻¹ raised to that, which understates the entropy of what is loosely bound.", "°C": [200, 300, 400], "forward": {"rev-vdW-DF2_zero_point_change_to_the_top_eV": -0.02, "rev-vdW-DF2_prefactor_over_the_top_at_300_°C_per_s": "2.0e+12", "log10_rate_constant_per_s": {"rev-vdW-DF2": [4.2, 5.6, 6.6], "r²SCAN+rVV10": [3.0, 4.7, 5.8], "optB88-vdW": [4.0, 5.5, 6.5], "RPBE": [0.9, 2.9, 4.3], "range": [3.3, 2.7, 2.3], "range_without_RPBE": [1.2, 0.9, 0.8]}}, "backward": {"rev-vdW-DF2_zero_point_change_to_the_top_eV": -0.01, "rev-vdW-DF2_prefactor_over_the_top_at_300_°C_per_s": "5.3e+12", "log10_rate_constant_per_s": {"rev-vdW-DF2": [11.1, 11.4, 11.6], "r²SCAN+rVV10": [10.7, 11.1, 11.3], "optB88-vdW": [11.6, 11.8, 12.0], "RPBE": [12.1, 12.2, 12.3], "range": [1.4, 1.1, 1.0], "range_without_RPBE": [0.9, 0.7, 0.7]}}}, "in_rev-vdW-DF2": {"apart": {"AlHCl*": "Al to 2 Al and 2 Ru; H to 1 Ru", "AlH*": "Al to 2 Al and 2 Ru; H to 1 Ru", "Cl*": "Cl to 1 Al and 2 Ru"}, "along_the_path": {"before": {"eV_against_the_top_on_the_structures_mesh": -0.79, "parting_Al1–Cl2_Å": 2.11, "bonded": "Al to 2 Al and 2 Ru; H to 1 Ru"}, "top": {"eV_against_the_top_on_the_structures_mesh": 0.0, "parting_Al1–Cl2_Å": 2.48, "bonded": "Al to 2 Al and 2 Ru; Cl to 1 Al; H to 1 Ru"}, "after": {"eV_against_the_top_on_the_structures_mesh": -0.3, "parting_Al1–Cl2_Å": 3.56, "bonded": "Al to 2 Al and 2 Ru; Cl to 1 Al and 2 Ru; H to 1 Ru"}}, "at_the_top": {"bonds_to_the_slab_Å": {"Al1–Ru(s)": [2.42, 2.46], "Al1–Al(s)": [2.62, 3.12], "Cl2–Al(s)": [2.59], "H3–Ru(s)": [1.7]}, "own_bonds_Å": {"Al1–Cl2": 2.48, "Al1–H3": 1.9}, "bader_charge_e": 0.27, "bader_charges_e": {"Al1": 1.45, "Cl2": -0.77, "H3": -0.41}, "work_function_eV": {"clean": 4.91, "with_it": 4.75}, "d_band_centre_of_the_bonded_atoms_when_clean_eV": -0.83, "largest_move_of_a_slab_atom_Å": 0.16, "wavenumbers_cm-1": "92i 63 135 189 223 260 303 713 1592", "structure_Å": "Al1 0.00 0.00 1.86; Cl2 1.90 -1.53 2.32; H3 -1.17 -1.49 1.71; Al(s) -2.07 1.43 0.01; Al(s) 1.34 -1.00 -0.16; Ru(s) -1.29 -1.07 0.07; Ru(s) 0.54 1.50 0.03"}}, "run_times": ["a search for a fragment's poses with the learned potential PET-MAD (67 atoms): 194 s on 16 vCPUs (Intel Xeon).", "a search for a step's saddles with the learned potential PET-MAD (67 atoms): 681 s on 16 vCPUs (AMD EPYC).", "rev-vdW-DF2 search for a saddle and its ends in our DFT code, with the learned potential PET-MAD choosing the steps (67 atoms): 226 s on 16 vCPUs (AMD EPYC).", "rev-vdW-DF2 relaxation of a slab in our DFT code (64 atoms): 22 s on 16 vCPUs (AMD EPYC).", "rev-vdW-DF2 single point on a slab in our DFT code, with a search for lower electronic states, 3 runs (64 to 67 atoms): 40 to 566 s each on 16 vCPUs (AMD EPYC, Intel Xeon).", "r²SCAN+rVV10 single point on a slab in our DFT code, with a search for lower electronic states, 2 runs (64 to 67 atoms): 60 to 101 s each on 16 vCPUs (AMD EPYC).", "optB88-vdW single point on a slab in our DFT code, with a search for lower electronic states, 2 runs (64 to 67 atoms): 27 to 61 s each on 16 vCPUs (AMD EPYC, Intel Xeon).", "RPBE single point on a slab in our DFT code, with a search for lower electronic states, 2 runs (64 to 67 atoms): 22 to 39 s each on 16 vCPUs (Intel Xeon).", "searches for saddles and their ends with a learned potential, and not DFT (67 atoms): 18 s on one shared H100.", "rev-vdW-DF2 force constants of an adsorbate by finite differences in our DFT code (67 atoms): 150 s on 16 vCPUs (AMD EPYC)."]}